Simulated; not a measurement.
{"formula": "Yb3Re2O10", "space_group": "C2/m", "property": "plasma frequency and Fermi velocity", "method": {"name": "r²SCAN", "program": "The DFT code and BoltzTraP2 26.3.1", "known_error": "In our tests on 28 metals, its plasma frequencies missed the measured ones by 13% in the median and were mostly too high, most of all in the magnets Fe and FeSn, at 1.7 and 2.6 times the measured."}, "notes": ["BoltzTraP2 interpolated the bands from 927 irreducible k-points. The sums over the Fermi surface are at 300 K, without spin–orbit coupling. The plasma frequency is Drude's, unscreened. All electrons are taken to have one mean free path λ, which isn't calculated. Correlations that make electrons heavier are left out.", "These are the figures of the magnetic order that is given, and can change much with that order.", "The remaining notes are on the crystal's structure and ground state.", "r²SCAN binds trivalent Yb too weakly, by about 0.6 eV for each Yb atom beyond its usual error, and divalent YbCl₂ by 0.4, in our tests against measurement. It also puts Yb's filled 4f levels too high, which narrows the gap of a compound of divalent Yb or closes it.", "r²SCAN can give a metal moments that are too large, or that the real one lacks, and can choose the wrong order."], "caution": "The crystal's structure or ground state is in some doubt; see the notes after the results.", "values": {"plasma_frequency_eV": 0.38, "rms_fermi_velocity_1e5_m_per_s": 0.22, "resistivity_times_mean_free_path_1e-16_ohm_m2": 81.3, "lowest_plasma_frequency_eV": 0.27, "highest_plasma_frequency_eV": 0.43, "resistivity_times_mean_free_path_along_best_axis_1e-16_ohm_m2": 62.7, "resistivity_times_mean_free_path_along_worst_axis_1e-16_ohm_m2": 150, "spin_polarisation_of_current_percent": -99}, "structure": {"cell": {"a": 7.604, "b": 7.39, "c": 6.957, "beta": 112.62}, "sites": [["Yb", "2a", 0, 0, 0], ["Yb", "4h", 0, 0.2543, 0.5], ["Re", "4i", 0.3636, 0, 0.8171], ["O", "4i", 0.0942, 0, 0.7155], ["O", "4i", 0.3332, 0, 0.5228], ["O", "4i", 0.3414, 0, 0.0856], ["O", "8j", 0.1202, 0.2553, 0.2105]], "relaxed_in": "r²SCAN", "starting_structure": "a guess, made by putting other elements into another crystal's structure, and relaxing or resizing it with learned potentials"}, "ground_state": {"method": "r²SCAN", "program": "dft", "energy_above_hull_meV_per_atom": 61, "magnetic_order": "ferromagnetic", "kind_of_order_is_decided_in_this_method": false}, "notes_on_the_results": {"notes": ["The plasma frequency is 0.43 eV at 8° from a, 0.42 along b and 0.27 at 8° from the normal to the ab plane, with a root mean square of 0.38.", "The resistivity times λ is 62.7 × 10⁻¹⁶ Ω m² at 6° from a, 70.0 along b and 150 at 6° from the normal to the ab plane, with a harmonic mean of 81.3.", "The mean plasma frequency is 0.02 eV for the majority spin and 0.38 eV for the minority spin, which add in squares. In these sums the two spins have 0.00 and 1.36 states per eV and atom. With one relaxation time, the current's spin polarisation is 99%, in favour of the minority spin.", "The remaining notes are on the crystal's structure and ground state.", "The magnetic order is undecided, since the lowest states are too close to rank with confidence.", "With an open 4f shell on Yb, the crystal may really have a gap: in our tests r²SCAN left none in NaYbS₂, to which HSE06 gave 2.2 eV."]}, "run_times": {"this_property": ["r²SCAN single point with band energies, 6 runs (15 atoms, 484 k-points, spin-polarised): from 21 s (bands at 138 k-points) to 90 s (bands at 320 k-points) on 16 vCPUs, summing to 6.8 min.", "BoltzTraP2, band interpolation and Boltzmann transport, 3 runs (15 atoms, 5 bands): from 3 s (319 irreducible k-points) to 6 s (927 irreducible k-points) on 4 vCPUs (AMD EPYC), summing to 13 s.", "Together these used 1.8 vCPU-hours."]}}